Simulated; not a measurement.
{"formula": "La2Sc2Ge2O", "space_group": "I4/mmm", "property": "magnetic moments under pressure", "method": {"name": "r²SCAN, from cells of slightly less and more volume with the shape and atoms relaxed, at 0 K", "program": "dft", "known_error": "In our tests of r²SCAN on three strongly magnetic metals, the net moment's fall with pressure was within 12% of the measured one in two of them, but three times too small in YFe₂, and in 29 crystals whose d ln m/d ln V was 1 or more, another meta-GGA found no magnetic order in half, and typically differed by a factor of two in the rest."}, "notes": ["The remaining notes are on the crystal's structure and ground state.", "r²SCAN can give a metal moments that are too large, or that the real one lacks, and can choose the wrong order."], "structure": {"cell": {"a": 4.327, "c": 16.38}, "sites": [["La", "4e", 0, 0, 0.174], ["Sc", "4c", 0, 0.5, 0], ["Ge", "4e", 0, 0, 0.3798], ["O", "2a", 0, 0, 0]], "relaxed_in": "r²SCAN", "starting_structure": "a calculated one from the Alexandria database"}, "values": {"log_moment_slope_with_log_volume": 1.79, "hydrostatic_bulk_modulus_GPa": 78.5}, "ground_state": {"method": "r²SCAN", "program": "dft", "energy_above_hull_meV_per_atom": 0, "magnetic_order": "ferromagnetic"}, "notes_on_the_results": {"notes": ["With 2% less and more volume (steps of 0.02 in ln V), and the shape and atoms relaxed, in the same magnetic order, the pressure changes by +1.66 and −1.48 GPa, which is a bulk modulus of 78.5 GPa. Each 1% of volume changes a by 0.25% and c by 0.51%.", "The integral of the spin density's size, which is 0.26 μB per atom, changes by −3.23% when squeezed and by +3.95% when stretched, so d ln m/d ln V is 1.79. The net moment changes by −0.044 and +0.055 μB per formula unit."]}, "run_times": {"this_property": ["r²SCAN relaxation in a fixed cell, 5 runs (7 atoms, 576 k-points, spin-polarised): from 15 s (1 step) to 25 s (4 steps) on 16 vCPUs, summing to 98 s."]}}